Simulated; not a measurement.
{"formula": "(NH4)2Cu(PO3F)2·2H2O", "space_group": "C2/m", "property": "relaxed structure and formation energy", "method": {"name": "r²SCAN+rVV10", "program": "dft", "known_error": "On molecular and organic crystals with hydrogen in our tests, none with a Hubbard U, it put 14 formation energies 0.1 eV per atom below their measured enthalpies, and made volumes 5% too small, on average. Its competing phases and elements may have used any of our builds. Put on one zero, their energies agreed within 0.13 meV per atom in nine of ten, but about one magnetic run in fifty ended in another state."}, "notes": ["The hull is built from a list of measured and predicted phases of these elements, in the same method. Most of those were relaxed by a learned potential and then loosely by DFT, which in a few left the potential's cell as it was.", "In our tests the cohesive energies of 22 transition metals missed by 0.4 eV per atom on average, and a compound carries its elements' errors in proportion.", "The formation energy leaves out zero-point energy, which matters with so much hydrogen, and in our tests those of compounds rich in N–H bonds lay 0.06 to 0.19 eV per atom below their measured enthalpies.", "A label such as H1 counts that element's sites, in the structure's order.", "Our list of phases has no other structure of this formula, so none was compared.", "r²SCAN binds monovalent Cu in oxides too weakly against divalent Cu and the metal, by about 0.1 eV for each Cu atom in our test against measurement. So it makes Cu₂O unstable against CuO and Cu, though the real one is stable.", "Its gap is called direct or indirect in the zone of the magnetic cell, which is twice as large as the crystal's primitive cell and folds its bands.", "Without a U, the gap in r²SCAN+rVV10 of a compound with moments on an open d shell can be several times too narrow.", "r²SCAN+rVV10 can choose the wrong magnetic order, or give one to a crystal that really has none."], "values": {"formation_energy_eV_per_atom": -1.352, "energy_above_hull_meV_per_atom": 12, "cohesive_energy_eV_per_atom": 4.07, "band_gap_eV": 1.24, "gap_is_direct": false, "least_direct_gap_eV": 1.26, "density_g_per_cm3": 2.39, "volume_Å3_per_atom": 8.53, "magnetic_order": "antiferromagnetic", "kind_of_order_is_decided_in_this_method": true, "net_moment_μB_per_formula_unit": 0.0, "dimensions_of_bonding": 1, "is_polar": false, "nearest_neighbours_Å": {"H–O": 0.98, "N–H": 1.02, "P–O": 1.51, "P–F": 1.59, "Cu–O": 1.97}, "neighbours": {"N": "4 H (2 at 1.02, 1 at 1.03 and 1 at 1.04 Å)", "H1": "1 N at 1.03 Å, facing 2 O at 2.04 Å (N–H···O 139°)", "H2": "1 N at 1.04 Å, facing 1 O at 1.76 Å (N–H···O 179°)", "H3": "1 O at 0.98 Å, facing 1 O at 1.91 Å (O–H···O 153°)", "H4": "1 N at 1.02 Å, facing 1 O at 2.22 Å (N–H···O 134°)", "Cu": "6 O (4 at 1.97 and 2 at 2.31 Å) [CuO₆ octahedron, uneven bonds, angles 85 to 95°]", "P": "3 O (1 at 1.51 and 2 at 1.52 Å) and 1 F at 1.59 Å", "O1": "2 H at 0.98 Å (106° apart) and 1 Cu at 2.31 Å", "O2": "1 P at 1.51 Å", "O3": "1 P at 1.52 Å and 1 Cu at 1.97 Å (P–O–Cu 131°)", "F": "1 P at 1.59 Å"}, "lowest_mixture_of_other_formulas": [{"formula": "NH4H2PO4", "space_group": "Fdd2", "share_of_atoms": 0.444, "formation_energy_eV_per_atom": -1.296, "structure_is_from": "the Materials Project"}, {"formula": "NH4HF2", "space_group": "Pmna", "share_of_atoms": 0.222, "formation_energy_eV_per_atom": -1.183, "structure_is_from": "the Materials Project"}, {"formula": "Cu3(PO4)2", "space_group": "P-1", "share_of_atoms": 0.12, "formation_energy_eV_per_atom": -1.706, "structure_is_from": "the Materials Project"}, {"formula": "CuPO3F·2H2O", "space_group": "P2_1/c", "share_of_atoms": 0.111, "formation_energy_eV_per_atom": -1.553, "structure_is_from": "the Materials Project"}, {"formula": "NH4HPO3F", "space_group": "P-1", "share_of_atoms": 0.102, "formation_energy_eV_per_atom": -1.442, "structure_is_from": "the Materials Project"}], "energy_above_that_mixture_meV_per_atom": 12}, "measured": ["Measured at 293 K: a = 13.454 Å, b = 5.243 Å, c = 7.518 Å and β = 114.59° (Berraho et al., Acta Crystallographica C, 1994; COD 2009672). The relaxed volume is 4.4% smaller. In the measured cell, the relaxed fractional coordinates put every atom but H within 0.09 Å of its measured place, and every H within 0.70 Å. A measured place of H is often rough, above all where it was found with X-rays, which hardly see H and put it too near the atom that it is bonded to.", "Measured: volume 8.93 Å³/atom (293 K, diffraction)."], "structure": {"cell": {"a": 13.264, "b": 5.172, "c": 7.395, "beta": 114.7}, "sites": [["N", "4i", 0.3324, 0, 0.2268], ["H", "4i", 0.2474, 0, 0.1773], ["H", "4i", 0.3688, 0, 0.3815], ["H", "8j", 0.0235, 0.1508, 0.3566], ["H", "8j", 0.1427, 0.3413, 0.8262], ["Cu", "2a", 0, 0, 0], ["P", "4i", 0.3672, 0, 0.7745], ["O", "4i", 0.0219, 0, 0.7058], ["O", "4i", 0.4289, 0, 0.6431], ["O", "8j", 0.1202, 0.2575, 0.1021], ["F", "4i", 0.2391, 0, 0.627]], "relaxed_in": "r²SCAN+rVV10", "before_relaxation": {"source": "a measured one from the Crystallography Open Database", "space_group": "C2/m", "cell": {"a": 13.454, "b": 5.243, "c": 7.518, "beta": 114.59}, "sites": [["N", "4i", 0.3313, 0, 0.2326], ["H", "4i", 0.254, 0, 0.274], ["H", "4i", 0.394, 0, 0.388], ["H", "8j", 0.022, 0.172, 0.377], ["H", "8j", 0.186, 0.35, 0.822], ["Cu", "2a", 0, 0, 0], ["P", "4i", 0.3687, 0, 0.7802], ["O", "4i", 0.0177, 0, 0.7091], ["O", "4i", 0.427, 0, 0.6487], ["O", "8j", 0.1182, 0.2618, 0.1003], ["F", "4i", 0.243, 0, 0.6399]]}}, "notes_on_the_results": {"notes": ["DFT reaches this structure both by itself and after a learned potential has taken the relaxation's first steps. No distortion of lower symmetry was looked for, except any that an order of spins or orbitals brings, so the crystal may be unstable against one.", "Through its 6 O, Cu shares corners with 4 P. Through its 3 O and 1 F, P shares corners with 2 Cu. That count leaves out N.", "The strongest bonds, judged by their lengths, form chains and separate NH₄ groups, and the shortest contact between those is H–O at 1.76 Å. Between atoms other than H it is N–O at 2.80 Å.", "The formation energy is relative to N₂ molecules, H₂ molecules, fcc Cu, black P (measured enthalpies usually start from red P or else from white P, which lies higher), O₂ molecules and F₂ molecules."]}, "run_times": {"relaxation_and_ground_state": ["The learned potential PET-MAD, first guess at the structure, which DFT may not use (27 atoms): 15 s on 4 vCPUs (Intel Xeon).", "r²SCAN+rVV10 single point, 14 runs: from 6 s (27 atoms, 100 k-points, light settings) to 19 s (54 atoms, 50 k-points, spin-polarised, light settings) on 16 vCPUs (AMD EPYC), summing to 3.0 min.", "r²SCAN+rVV10 relaxation, 5 runs (spin-polarised): from 19 s (27 atoms, 36 k-points, 9 steps) to 62 s (54 atoms, 96 k-points, 6 steps) on 16 vCPUs, summing to 2.9 min.", "r²SCAN+rVV10 single point with band energies, 2 runs (54 atoms, 96 k-points, spin-polarised): 45 s (bands at 67 k-points) and 62 s (bands at 93 k-points) on 16 vCPUs (AMD EPYC).", "Together these used 2.1 vCPU-hours."]}}